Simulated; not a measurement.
{"material": "amorphous SiO₂/largely crystalline HfO₂ with an oxide layer of 50% Ba and 50% Nd", "family": "dipole layers between amorphous silica and largely crystalline hafnia", "design": {"dopant": "Ba", "codopant": "Nd", "share": 50}, "added_cations_1e14_per_cm2": {"Ba": 3.63, "Nd": 3.63}, "method": "Learned potentials made this structure. NEP89 quenched the two films, and PET-MAD relaxed them, and then, with every mass set to 25 u, melted the middle of the stack at 5000 K, held it at 3200 K for 4.5 ps, cooled it to 1400 K in 9 ps and then to 100 K, and relaxed it. r²SCAN in our DFT code at 500 eV (PAW, Γ point, dipole correction) then relaxed it for up to 12 steps, towards 0.12 eV/Å. Atoms tagged 0 stayed where the potentials put them, and those tagged 2 moved as one body. The undoped stacks' and crystalline oxides' values were calculated beforehand in our DFT code, with the same PAW files. A threshold shift is the vacuum step of a blank, which is the same stack with a layer of HfO₂, less this stack's. The learned potential is poor for open 4f shells, so it melted La in place of Nd, and only the DFT relaxation tells the two apart. There Nd is trivalent, with its 4f electrons held in the core, so their levels are left out of the gap.", "check_against_measurements": "This method missed its check: for six elements, differences between mean shifts were 0.32 V off, where 0.25 was allowed and predicting no change gives 0.44. That supports a large change's direction, and not its size. The other quantities are unchecked. No measured shift was compared for Ba. No measured shift was compared for Nd.", "limits": "There is no silicon channel, gate metal or fixed charge, and the layer was put at the interface by hand. The potentials have no explicit long-range electrostatics. PET-MAD's energies favour large dipoles more than r²SCAN's do, so it probably exaggerates differences between layers. The slab's free faces can set its gap. The melt's height is fixed by an assumed volume for each oxide, which the added thickness mostly repeats.", "note": "This is one small glass. Its step scatters from glass to glass by 0.6 to 1.2 V, depending on the layer, so only the mean of many is a prediction. A state's shares are as our DFT code divides it among the atoms, and another division would give other shares.", "caution": "Some of these results are doubtful; see the notes after them.", "zero_of_the_shifts": "The blank only adds HfO₂ to HfO₂, which should shift nothing, yet its vacuum step lies 0.26 ± 0.05 V from that of the stack with no layer, for an unknown cause. So the zero of these shifts is unsure by about that much, and those from the blank were mostly more negative than the measured ones.", "threshold_shift_of_all_cells_V": {"mean": -1.04, "standard_error": 0.076, "cells": 128, "mean_from_the_stack_with_no_layer": -0.775}, "r2SCAN": {"vacuum_step_hafnia_less_silica_eV": 0.183, "slab_gap_eV": 3.644, "highest_filled_state_shares": {"O": 0.94, "Si": 0.01, "Hf": 0.03, "Ba": 0.02, "Nd": 0.01}, "lowest_empty_state_shares": {"O": 0.63, "Si": 0.36, "Hf": 0.0, "Ba": 0.01, "Nd": 0.01}, "threshold_shift_V": -1.802, "largest_force_left_eV_per_angstrom": 0.222, "dopants": {"Ba": {"effective_coordination_number": 5.36, "oxygen_bond_angstrom": 2.69, "share_of_its_oxygens_on_Si": 0.61, "share_of_its_oxygens_on_Hf": 0.44}, "Nd": {"effective_coordination_number": 5.11, "oxygen_bond_angstrom": 2.375, "share_of_its_oxygens_on_Si": 0.44, "share_of_its_oxygens_on_Hf": 0.5}}, "Si_O_Si_bridges": 42, "oxygens_on_one_Si": 12, "O_O_bonds": 0}, "structure_from_the_learned_potentials": {"cell_angstrom": [10.5, 10.5, 30.0], "elements": "O O O O O O Si Si O Si Si O Si Si O O O Si O O O O O Si O Si O O O O O O Si O O Si Si Si O Si O O O O Si O O O Si O O Si Si Si O Si O O O Si O Si O O O Si O O O Si O O O Hf O Hf O O Hf O O O O O Hf Hf O O O O O O Hf O Hf O O O O Hf O O O O O O Hf Hf Hf Hf O O Hf O O O Hf Hf O O O Hf O O O Hf Hf Hf O Hf O O O Hf Hf O O Hf O O O O O Hf O O O O Ba O O Ba O Ba Nd Nd Nd Nd Ba O O O", "tags": "010010110101110000001111100001100101110110010101000011100010001111111111211221122212122212112112111122211112121122222122212122222121121112112111111111111111111111", "positions_angstrom": [[6.141, 8.973, 7.601], [10.446, 3.692, 12.828], [9.391, 1.949, 9.36], [10.166, 5.298, 6.554], [0.783, 7.745, 10.204], [6.963, 2.756, 8.713], [8.361, 3.186, 9.414], [0.308, 8.832, 14.21], [1.742, 6.793, 5.782], [4.535, 8.642, 10.711], [8.683, 5.002, 7.161], [8.676, 0.381, 11.455], [8.995, 3.672, 13.651], [2.007, 2.48, 17.223], [5.403, 3.307, 6.755], [3.148, 7.397, 7.959], [1.824, 9.548, 8.284], [3.17, 6.574, 6.555], [3.683, 3.306, 8.733], [4.172, 9.455, 9.35], [3.25, 8.961, 11.661], [8.355, 2.208, 13.345], [8.084, 4.947, 13.052], [3.427, 3.336, 10.404], [5.949, 8.873, 11.382], [0.199, 6.823, 6.305], [8.494, 9.266, 6.877], [4.538, 7.1, 5.826], [6.724, 8.22, 5.305], [3.812, 2.001, 11.25], [4.006, 0.306, 13.333], [7.877, 6.436, 6.939], [0.592, 8.653, 8.871], [1.937, 3.785, 10.933], [10.077, 9.801, 9.354], [9.008, 0.401, 9.859], [0.098, 7.14, 11.531], [3.402, 9.234, 13.241], [7.638, 0.006, 9.115], [8.069, 5.228, 11.455], [4.304, 8.158, 13.994], [3.407, 5.007, 6.806], [8.854, 4.558, 8.734], [1.061, 6.001, 12.092], [5.357, 8.448, 6.244], [8.987, 3.845, 15.216], [4.016, 9.436, 6.586], [1.9, 9.28, 13.87], [8.147, 7.855, 6.095], [7.968, 3.675, 6.475], [6.979, 1.038, 6.767], [7.304, 10.127, 7.588], [4.75, 1.621, 12.578], [5.234, 5.718, 10.199], [6.225, 1.348, 11.936], [4.506, 4.257, 7.722], [0.11, 7.644, 7.707], [5.345, 5.358, 8.635], [9.133, 6.427, 11.16], [3.329, 9.028, 8.034], [9.567, 7.525, 5.327], [6.842, 2.643, 7.103], [8.165, 3.712, 10.917], [6.888, 7.165, 14.756], [4.377, 7.023, 10.445], [7.633, 0.932, 12.641], [4.482, 4.488, 10.959], [0.13, 7.604, 15.21], [6.641, 5.892, 11.031], [1.372, 4.432, 12.379], [10.133, 10.228, 14.571], [1.567, 0.021, 19.058], [10.372, 3.586, 24.693], [3.233, 9.286, 18.977], [10.388, 7.846, 20.967], [10.371, 10.276, 23.167], [5.121, 9.158, 22.88], [6.902, 2.535, 20.672], [5.175, 6.589, 20.612], [5.12, 6.436, 22.681], [5.122, 3.906, 22.871], [6.869, 3.587, 24.69], [1.646, 2.685, 18.845], [8.621, 9.161, 22.875], [5.146, 1.246, 20.507], [6.871, 5.025, 23.161], [10.373, 6.392, 24.633], [10.369, 1.143, 24.644], [6.977, 0.044, 20.881], [1.62, 9.156, 22.876], [3.392, 5.305, 21.065], [5.094, 10.228, 19.077], [1.62, 7.684, 24.264], [3.355, 0.038, 21.009], [3.433, 4.0, 19.349], [8.622, 3.911, 22.879], [8.928, 0.193, 18.925], [0.552, 2.37, 16.514], [8.411, 5.398, 19.115], [7.126, 9.447, 18.832], [5.128, 1.185, 22.683], [8.621, 6.438, 22.678], [3.368, 8.832, 24.695], [6.73, 7.843, 20.396], [3.526, 7.775, 20.325], [10.434, 2.59, 20.712], [6.809, 3.988, 19.224], [1.621, 2.437, 24.269], [8.542, 6.793, 20.559], [5.12, 7.685, 24.267], [10.26, 5.087, 17.407], [6.956, 0.2, 17.111], [10.373, 5.023, 23.161], [3.371, 6.389, 24.637], [1.625, 6.433, 22.679], [10.369, 8.833, 24.692], [3.371, 10.27, 23.166], [10.428, 9.252, 19.514], [6.87, 6.393, 24.636], [6.871, 8.834, 24.693], [8.622, 1.191, 22.684], [1.64, 1.408, 20.584], [1.623, 3.904, 22.875], [3.661, 8.534, 17.235], [3.372, 3.584, 24.692], [3.372, 5.022, 23.162], [8.62, 7.688, 24.263], [5.122, 2.439, 24.266], [3.373, 1.142, 24.636], [8.682, 1.484, 20.541], [1.617, 1.184, 22.686], [5.08, 2.671, 18.944], [2.882, 1.268, 16.637], [6.871, 10.276, 23.168], [10.314, 4.23, 19.2], [10.382, 0.059, 21.082], [6.839, 5.303, 21.058], [8.621, 2.438, 24.27], [5.089, 5.274, 19.073], [10.33, 5.359, 20.927], [6.875, 1.144, 24.644], [1.423, 7.974, 18.916], [6.648, 7.944, 17.582], [1.639, 6.688, 20.566], [1.735, 5.248, 19.179], [10.218, 8.254, 12.664], [7.3, 10.304, 13.734], [2.412, 4.283, 13.556], [1.482, 1.484, 14.231], [3.361, 2.552, 20.765], [3.011, 3.822, 17.159], [4.733, 5.316, 13.666], [8.718, 2.84, 18.866], [1.858, 6.437, 16.692], [7.524, 8.211, 12.909], [5.594, 8.921, 15.942], [8.79, 1.828, 16.752], [8.267, 5.921, 16.623], [5.184, 2.186, 16.339], [6.983, 3.958, 17.185], [4.857, 2.737, 13.71], [8.844, 8.134, 18.962]]}, "structure_after_r2SCAN": {"cell_angstrom": [10.5, 10.5, 30.0], "elements": "O O O O O O Si Si O Si Si O Si Si O O O Si O O O O O Si O Si O O O O O O Si O O Si Si Si O Si O O O O Si O O O Si O O Si Si Si O Si O O O Si O Si O O O Si O O O Si O O O Hf O Hf O O Hf O O O O O Hf Hf O O O O O O Hf O Hf O O O O Hf O O O O O O Hf Hf Hf Hf O O Hf O O O Hf Hf O O O Hf O O O Hf Hf Hf O Hf O O O Hf Hf O O Hf O O O O O Hf O O O O Ba O O Ba O Ba Nd Nd Nd Nd Ba O O O", "tags": "010010110101110000001111100001100101110110010101000011100010001111111111211221122212122212112112111122211112121122222122212122222121121112112111111111111111111111", "positions_angstrom": [[6.141, 8.973, 7.601], [10.441, 3.743, 12.444], [9.391, 1.949, 9.36], [10.166, 5.298, 6.554], [0.87, 7.734, 10.16], [6.963, 2.756, 8.713], [8.358, 3.186, 9.418], [0.471, 9.083, 14.046], [1.742, 6.793, 5.782], [4.61, 8.643, 10.699], [8.683, 5.002, 7.161], [8.751, 0.399, 11.452], [9.161, 3.791, 13.484], [2.656, 3.321, 16.97], [5.403, 3.307, 6.755], [3.148, 7.397, 7.959], [1.824, 9.548, 8.284], [3.17, 6.574, 6.555], [3.683, 3.306, 8.733], [4.172, 9.455, 9.35], [3.405, 8.923, 11.753], [8.428, 2.334, 13.38], [8.115, 5.0, 12.994], [3.521, 3.34, 10.397], [6.056, 8.898, 11.28], [0.199, 6.823, 6.305], [8.494, 9.266, 6.877], [4.538, 7.1, 5.826], [6.724, 8.22, 5.305], [3.918, 2.014, 11.253], [4.25, 0.312, 13.306], [7.877, 6.436, 6.939], [0.592, 8.653, 8.871], [2.006, 3.796, 10.781], [10.077, 9.801, 9.354], [9.019, 0.412, 9.85], [0.23, 7.131, 11.502], [3.644, 9.249, 13.315], [7.638, 0.006, 9.115], [8.108, 5.271, 11.409], [4.553, 8.22, 14.13], [3.407, 5.007, 6.806], [8.854, 4.558, 8.734], [1.219, 6.016, 12.052], [5.357, 8.448, 6.244], [9.53, 4.164, 14.949], [4.016, 9.436, 6.586], [2.143, 9.243, 13.972], [8.147, 7.855, 6.095], [7.968, 3.675, 6.475], [6.979, 1.038, 6.767], [7.304, 10.127, 7.588], [4.907, 1.667, 12.554], [5.282, 5.735, 10.203], [6.384, 1.441, 11.907], [4.506, 4.257, 7.722], [0.11, 7.644, 7.707], [5.345, 5.358, 8.635], [9.234, 6.455, 11.155], [3.329, 9.028, 8.034], [9.567, 7.525, 5.327], [6.842, 2.643, 7.103], [8.131, 3.738, 10.898], [7.402, 7.533, 14.589], [4.422, 7.041, 10.411], [7.776, 1.037, 12.654], [4.563, 4.498, 10.966], [0.147, 8.016, 15.194], [6.736, 5.978, 10.918], [1.424, 4.401, 12.21], [10.431, 10.56, 14.118], [2.295, 0.937, 18.844], [11.13, 4.499, 24.435], [3.974, 10.221, 18.707], [11.156, 8.759, 20.724], [11.128, 11.19, 22.91], [5.879, 10.071, 22.623], [7.61, 3.428, 20.45], [5.925, 7.478, 20.351], [5.878, 7.349, 22.423], [5.879, 4.82, 22.613], [7.627, 4.5, 24.433], [2.407, 3.64, 18.592], [9.378, 10.075, 22.617], [5.895, 2.122, 20.271], [7.629, 5.938, 22.904], [11.131, 7.306, 24.375], [11.126, 2.056, 24.387], [7.713, 0.94, 20.654], [2.378, 10.07, 22.618], [4.14, 6.205, 20.791], [5.855, 11.143, 18.791], [2.378, 8.597, 24.007], [4.119, 0.947, 20.742], [4.166, 4.903, 19.112], [9.38, 4.824, 22.621], [9.62, 1.075, 18.692], [1.173, 3.022, 16.386], [9.135, 6.296, 18.82], [7.87, 10.24, 18.504], [5.886, 2.098, 22.426], [9.379, 7.352, 22.421], [4.126, 9.746, 24.437], [7.464, 8.726, 20.101], [4.29, 8.676, 20.02], [11.199, 3.492, 20.476], [7.537, 4.854, 18.994], [2.379, 3.35, 24.012], [9.292, 7.672, 20.289], [5.878, 8.599, 24.01], [10.978, 5.777, 17.112], [7.711, 0.853, 16.777], [11.131, 5.936, 22.904], [4.129, 7.303, 24.379], [2.383, 7.347, 22.421], [11.127, 9.747, 24.434], [4.129, 11.184, 22.909], [11.163, 10.168, 19.291], [7.628, 7.306, 24.378], [7.629, 9.748, 24.436], [9.38, 2.104, 22.426], [2.384, 2.334, 20.345], [2.381, 4.817, 22.617], [4.394, 9.458, 16.971], [4.13, 4.497, 24.434], [4.13, 5.936, 22.904], [9.378, 8.602, 24.006], [5.88, 3.352, 24.008], [4.131, 2.055, 24.378], [9.405, 2.358, 20.334], [2.375, 2.097, 22.429], [5.779, 3.553, 18.715], [3.523, 2.017, 16.58], [7.629, 11.19, 22.911], [11.06, 5.101, 18.956], [11.11, 0.977, 20.838], [7.597, 6.21, 20.796], [9.379, 3.352, 24.012], [5.831, 6.16, 18.799], [11.08, 6.28, 20.646], [7.633, 2.057, 24.386], [2.162, 8.899, 18.652], [7.486, 8.626, 17.319], [2.396, 7.606, 20.3], [2.492, 6.185, 18.882], [10.398, 8.302, 12.585], [7.432, 10.352, 13.674], [2.428, 4.135, 13.393], [1.978, 1.66, 14.347], [4.082, 3.489, 20.536], [3.635, 4.654, 16.671], [4.581, 5.296, 13.982], [9.447, 3.742, 18.75], [2.414, 7.399, 16.499], [7.789, 8.346, 12.631], [6.302, 9.348, 15.631], [9.394, 2.693, 16.737], [8.954, 6.694, 16.376], [5.88, 2.616, 16.298], [7.732, 4.602, 16.988], [4.971, 2.778, 13.689], [9.612, 9.019, 18.727]]}, "notes_on_the_results": {"known_limit": "Where our DFT code holds a lanthanide's 4f shell in the core, it uses pslibrary's PAW files with an added f projector. That projector was set by agreement with VASP, so a repeat in VASP isn't wholly independent. "}, "run_times": ["melt and quench of 2 cells with the learned potential PET-MAD, 64 runs (162 atoms): 2,136 to 4,537 s each on 4 vCPUs (AMD EPYC, Intel Xeon).", "r²SCAN relaxation in our DFT code, 128 runs (162 atoms): 134 to 1,223 s each on 16 vCPUs (AMD EPYC, Intel Xeon).", "HSE06 single point in our DFT code, 4 runs (162 atoms): 414 to 756 s each on 16 vCPUs (AMD EPYC, Intel Xeon)."]}